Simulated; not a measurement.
{"material": "Pb(001) on Ni₂Si(101) (Co₂Si structure)", "family": "metal films on silicides and a germanide", "design": {"metal": "Pb(001)", "substrate": "Ni2Si(101)"}, "interface": "Pb(001) on Ni₂Si(101) (Co₂Si structure)", "metal_structure": "fcc", "model": "A clean film on a clean face, at 0 K. It is strained to a common cell with at least six of its atoms to a layer, and never to a smaller one or a multiple of that, even where the two lattices match, so it usually meets the face at many different sites. The work of adhesion is the work to part them, or twice the metal's surface energy if that is less. The contact angle follows from it by the Young–Dupré equation.", "method": "r²SCAN+rVV10 with PAW at 450 eV, in the DFT code. The learned potential PET-MAD searched for the face's reconstruction and the film's placing, and DFT relaxed the lowest that it found, with the ceramic's lower half held and the film's outer layers rigid. There is no dipole correction. Each material's crystal and surface energy, and an insulator's band edges, were calculated once beforehand, and aren't among this design's timed runs.", "check_against_measurements": {"summary": "No measurement of wetting was found for these crystals, so the values are unchecked. On insulating oxides and halides, the same method's changes were 0.73 J/m² off, against 0.84 for predicting none.", "properties": {}}, "caution": "Some of these results are doubtful; see the notes after them.", "work_of_adhesion_J_per_m2": 0.93, "work_to_part_J_per_m2": 1.71, "work_to_part_before_sides_relax_J_per_m2": 2.06, "work_to_part_by_PET_MAD_J_per_m2": 1.37, "given_back_as_sides_relax_J_per_m2": {"film": 0.23, "ceramic": 0.12}, "contact_angle_degrees": 0, "metal_surface_energy_J_per_m2": 0.47, "ceramic_surface_energy_mean_of_both_faces_J_per_m2": 2.36, "first_layer_above_highest_ceramic_atom_angstrom": 1.96, "first_layer_to_nearest_ceramic_atom": {"Pb–Si": {"least_angstrom": 2.79, "mean_angstrom": 3.07, "film_atoms": 8, "film_atoms_near_the_least": 6, "near_means_within_angstrom": 0.35}, "Pb–Ni": {"least_angstrom": 2.6, "mean_angstrom": 2.74, "film_atoms": 8, "film_atoms_near_the_least": 7, "near_means_within_angstrom": 0.35}}, "in_the_top_angstrom_of_a_cell_of_the_bare_face": "2 Si and 3 Ni", "area_angstrom2": 94.7, "film_principal_strains": [0.0285, -0.0622], "angle_as_laid_between_film_shortest_in_plane_bond_and_face_shortest_repeat_degrees": 18.3, "k_mesh": [3, 3, 1], "crystals": ["Ni₂Si is indexed in Pnma, with a = 4.908 Å, b = 3.693 Å, c = 6.997 Å, as DFT relaxed it. It started from the Crystallography Open Database's entry 2310985, which PET-MAD relaxed first."], "structure_relaxed_by_PET_MAD": {"cell_angstrom": [[-8.547, 3.693, 0.0], [0.0, -11.08, 0.0], [0.0, 0.0, 32.009]], "elements": ["Si", "Si", "Si", "Ni", "Ni", "Ni", "Ni", "Ni", "Ni", "Ni", "Ni", "Ni", "Si", "Si", "Si", "Ni", "Ni", "Ni", "Ni", "Ni", "Ni", "Si", "Si", "Si", "Ni", "Ni", "Ni", "Ni", "Ni", "Ni", "Ni", "Ni", "Ni", "Si", "Si", "Si", "Si", "Si", "Si", "Ni", "Ni", "Ni", "Ni", "Ni", "Ni", "Ni", "Ni", "Ni", "Si", "Si", "Si", "Ni", "Ni", "Ni", "Ni", "Ni", "Ni", "Si", "Si", "Si", "Ni", "Ni", "Ni", "Ni", "Ni", "Ni", "Ni", "Ni", "Ni", "Si", "Si", "Si", "Si", "Si", "Si", "Ni", "Ni", "Ni", "Ni", "Ni", "Ni", "Ni", "Ni", "Ni", "Si", "Si", "Si", "Ni", "Ni", "Ni", "Ni", "Ni", "Ni", "Si", "Si", "Si", "Ni", "Ni", "Ni", "Ni", "Ni", "Ni", "Ni", "Ni", "Ni", "Si", "Si", "Si", "Pb", "Pb", "Pb", "Pb", "Pb", "Pb", "Pb", "Pb", "Pb", "Pb", "Pb", "Pb", "Pb", "Pb", "Pb", "Pb", "Pb", "Pb", "Pb", "Pb", "Pb", "Pb", "Pb", "Pb", "Pb", "Pb", "Pb", "Pb", "Pb", "Pb", "Pb", "Pb"], "positions_angstrom": [[-4.565, -6.465, 5.5], [-4.565, -2.772, 5.5], [-4.565, 0.921, 5.5], [-2.954, -4.619, 5.728], [-2.954, -0.926, 5.728], [-2.954, -8.312, 5.728], [-6.806, -6.465, 6.047], [-6.806, -2.772, 6.047], [-6.806, 0.922, 6.047], [-0.358, -4.619, 5.968], [-0.358, -0.926, 5.968], [-0.358, -8.312, 5.968], [-1.615, -6.465, 5.98], [-1.615, -2.772, 5.98], [-1.615, -10.159, 5.98], [-5.164, -4.618, 6.659], [-5.164, -0.925, 6.659], [-5.164, -8.312, 6.659], [-3.466, -6.464, 7.516], [-3.466, -2.771, 7.516], [-3.466, 0.922, 7.516], [-7.253, -4.617, 7.457], [-7.253, -0.924, 7.457], [-7.253, 2.769, 7.457], [-0.068, -10.157, 7.761], [-0.068, -6.464, 7.761], [-0.068, -2.771, 7.761], [-1.872, -4.617, 7.993], [-1.872, -0.924, 7.993], [-1.872, -8.31, 7.993], [-5.942, -6.464, 8.396], [-5.942, -2.771, 8.396], [-5.942, 0.923, 8.396], [-4.159, -4.617, 8.668], [-4.159, -0.924, 8.668], [-4.159, -8.31, 8.668], [-1.65, -6.463, 9.381], [-1.65, -2.77, 9.381], [-1.65, -10.157, 9.381], [-8.43, -4.617, 9.55], [-8.43, -0.924, 9.55], [-8.43, 2.77, 9.55], [-3.958, -6.463, 10.061], [-3.958, -2.77, 10.061], [-3.958, 0.923, 10.061], [-5.89, -4.617, 10.109], [-5.89, -0.924, 10.109], [-5.89, -8.31, 10.109], [-7.248, -6.463, 10.306], [-7.248, -2.77, 10.306], [-7.248, 0.923, 10.306], [-2.325, -4.616, 10.574], [-2.325, -0.923, 10.574], [-2.325, -8.31, 10.574], [-0.707, -6.467, 11.467], [-0.702, -2.778, 11.466], [-0.705, -10.153, 11.47], [-4.293, -4.614, 11.786], [-4.292, -0.928, 11.782], [-4.291, -8.306, 11.778], [-5.655, -6.456, 11.957], [-5.654, -2.772, 11.957], [-5.649, 0.919, 11.955], [-7.593, -4.608, 11.968], [-7.589, -0.937, 11.971], [-7.588, 2.767, 11.958], [-3.081, -6.459, 12.444], [-3.078, -2.772, 12.432], [-3.082, 0.921, 12.433], [-1.355, -4.629, 12.694], [-1.355, -0.926, 12.686], [-1.362, -8.307, 12.699], [-7.488, -6.456, 13.324], [-7.455, -2.779, 13.365], [-7.464, 0.915, 13.333], [-5.685, -4.606, 13.711], [-5.675, -0.933, 13.706], [-5.679, -8.305, 13.683], [-1.24, -6.468, 14.127], [-1.215, -2.781, 14.079], [-1.253, -10.162, 14.101], [-3.103, -4.603, 14.204], [-3.104, -0.946, 14.193], [-3.111, -8.304, 14.209], [-4.376, -6.443, 14.548], [-4.411, -2.769, 14.577], [-4.376, 0.915, 14.515], [-8.13, -4.622, 14.526], [-8.09, -0.936, 14.526], [-8.111, 2.769, 14.485], [-6.469, -6.466, 15.369], [-6.468, -2.765, 15.441], [-6.44, 0.943, 15.378], [-1.439, -4.644, 15.785], [-1.452, -0.926, 15.798], [-1.51, -8.322, 15.83], [-2.794, -6.447, 16.245], [-2.75, -2.786, 16.124], [-2.798, 0.894, 16.17], [-4.79, -4.623, 16.122], [-4.789, -0.893, 16.122], [-4.824, -8.269, 16.063], [-0.167, -6.503, 16.429], [-0.145, -2.791, 16.353], [-0.165, -10.147, 16.357], [-7.118, -4.655, 16.576], [-7.093, -0.869, 16.586], [-7.164, 2.769, 16.56], [-8.085, -10.265, 18.971], [-11.588, -8.614, 18.339], [-11.392, -11.784, 18.359], [-10.058, -14.773, 18.708], [-8.762, -6.823, 18.971], [-6.627, -13.814, 18.641], [-13.787, -13.879, 18.185], [-13.363, -6.128, 18.183], [-6.673, -7.968, 21.309], [-11.195, -6.003, 21.244], [-10.046, -9.196, 21.427], [-8.978, -12.59, 21.254], [-7.787, -15.77, 21.416], [-14.245, -7.532, 21.237], [-13.1, -10.714, 21.328], [-12.143, -13.891, 21.363], [-7.84, -10.149, 24.032], [-12.114, -8.303, 24.032], [-11.045, -11.534, 24.032], [-9.977, -14.766, 24.032], [-8.909, -6.918, 24.032], [-6.772, -13.381, 24.032], [-14.25, -12.919, 24.032], [-13.182, -5.071, 24.032], [-6.772, -7.841, 26.509], [-11.045, -5.995, 26.509], [-9.977, -9.226, 26.509], [-8.909, -12.458, 26.509], [-7.84, -15.689, 26.509], [-14.25, -7.38, 26.509], [-13.182, -10.611, 26.509], [-12.114, -13.843, 26.509]]}, "structure_relaxed_by_DFT": {"cell_angstrom": [[-8.547, 3.693, 0.0], [0.0, -11.08, 0.0], [0.0, 0.0, 32.009]], "elements": ["Si", "Si", "Si", "Ni", "Ni", "Ni", "Ni", "Ni", "Ni", "Ni", "Ni", "Ni", "Si", "Si", "Si", "Ni", "Ni", "Ni", "Ni", "Ni", "Ni", "Si", "Si", "Si", "Ni", "Ni", "Ni", "Ni", "Ni", "Ni", "Ni", "Ni", "Ni", "Si", "Si", "Si", "Si", "Si", "Si", "Ni", "Ni", "Ni", "Ni", "Ni", "Ni", "Ni", "Ni", "Ni", "Si", "Si", "Si", "Ni", "Ni", "Ni", "Ni", "Ni", "Ni", "Si", "Si", "Si", "Ni", "Ni", "Ni", "Ni", "Ni", "Ni", "Ni", "Ni", "Ni", "Si", "Si", "Si", "Si", "Si", "Si", "Ni", "Ni", "Ni", "Ni", "Ni", "Ni", "Ni", "Ni", "Ni", "Si", "Si", "Si", "Ni", "Ni", "Ni", "Ni", "Ni", "Ni", "Si", "Si", "Si", "Ni", "Ni", "Ni", "Ni", "Ni", "Ni", "Ni", "Ni", "Ni", "Si", "Si", "Si", "Pb", "Pb", "Pb", "Pb", "Pb", "Pb", "Pb", "Pb", "Pb", "Pb", "Pb", "Pb", "Pb", "Pb", "Pb", "Pb", "Pb", "Pb", "Pb", "Pb", "Pb", "Pb", "Pb", "Pb", "Pb", "Pb", "Pb", "Pb", "Pb", "Pb", "Pb", "Pb"], "positions_angstrom": [[-4.565, -6.465, 5.5], [-4.565, -2.772, 5.5], [-4.565, 0.921, 5.5], [-2.954, -4.619, 5.728], [-2.954, -0.926, 5.728], [-2.954, -8.312, 5.728], [-6.806, -6.465, 6.047], [-6.806, -2.772, 6.047], [-6.806, 0.922, 6.047], [-0.358, -4.619, 5.968], [-0.358, -0.926, 5.968], [-0.358, -8.312, 5.968], [-1.615, -6.465, 5.98], [-1.615, -2.772, 5.98], [-1.615, -10.159, 5.98], [-5.164, -4.618, 6.659], [-5.164, -0.925, 6.659], [-5.164, -8.312, 6.659], [-3.466, -6.464, 7.516], [-3.466, -2.771, 7.516], [-3.466, 0.922, 7.516], [-7.253, -4.617, 7.457], [-7.253, -0.924, 7.457], [-7.253, 2.769, 7.457], [-0.068, -10.157, 7.761], [-0.068, -6.464, 7.761], [-0.068, -2.771, 7.761], [-1.872, -4.617, 7.993], [-1.872, -0.924, 7.993], [-1.872, -8.31, 7.993], [-5.942, -6.464, 8.396], [-5.942, -2.771, 8.396], [-5.942, 0.923, 8.396], [-4.159, -4.617, 8.668], [-4.159, -0.924, 8.668], [-4.159, -8.31, 8.668], [-1.65, -6.463, 9.381], [-1.65, -2.77, 9.381], [-1.65, -10.157, 9.381], [-8.43, -4.617, 9.55], [-8.43, -0.924, 9.55], [-8.43, 2.77, 9.55], [-3.958, -6.463, 10.061], [-3.958, -2.77, 10.061], [-3.958, 0.923, 10.061], [-5.89, -4.617, 10.109], [-5.89, -0.924, 10.109], [-5.89, -8.31, 10.109], [-7.248, -6.463, 10.306], [-7.248, -2.77, 10.306], [-7.248, 0.923, 10.306], [-2.325, -4.616, 10.574], [-2.325, -0.923, 10.574], [-2.325, -8.31, 10.574], [-0.716, -6.47, 11.463], [-0.71, -2.778, 11.458], [-0.711, -10.154, 11.463], [-4.298, -4.617, 11.736], [-4.293, -0.928, 11.735], [-4.295, -8.308, 11.728], [-5.657, -6.46, 11.939], [-5.658, -2.773, 11.942], [-5.653, 0.92, 11.935], [-7.603, -4.611, 11.978], [-7.602, -0.938, 11.98], [-7.599, 2.766, 11.968], [-3.119, -6.461, 12.482], [-3.114, -2.779, 12.47], [-3.118, 0.925, 12.472], [-1.369, -4.631, 12.667], [-1.367, -0.927, 12.659], [-1.377, -8.31, 12.675], [-7.434, -6.458, 13.332], [-7.415, -2.78, 13.364], [-7.412, 0.912, 13.338], [-5.622, -4.616, 13.68], [-5.612, -0.926, 13.668], [-5.607, -8.311, 13.657], [-1.183, -6.467, 14.093], [-1.152, -2.782, 14.044], [-1.186, -10.168, 14.063], [-3.038, -4.613, 14.23], [-3.046, -0.944, 14.206], [-3.043, -8.308, 14.244], [-4.333, -6.452, 14.571], [-4.367, -2.774, 14.554], [-4.329, 0.918, 14.551], [-8.095, -4.622, 14.51], [-8.049, -0.936, 14.515], [-8.065, 2.766, 14.474], [-6.432, -6.469, 15.345], [-6.426, -2.767, 15.39], [-6.406, 0.937, 15.353], [-1.385, -4.645, 15.798], [-1.395, -0.935, 15.783], [-1.456, -8.33, 15.858], [-2.743, -6.447, 16.238], [-2.706, -2.788, 16.096], [-2.725, 0.875, 16.166], [-4.758, -4.622, 16.104], [-4.752, -0.897, 16.089], [-4.796, -8.277, 16.064], [-0.13, -6.506, 16.399], [-0.104, -2.787, 16.34], [-0.117, -10.151, 16.338], [-7.059, -4.642, 16.55], [-7.026, -0.881, 16.565], [-7.106, 2.759, 16.54], [-8.053, -10.297, 18.933], [-11.623, -8.635, 18.288], [-11.492, -11.773, 18.33], [-10.028, -14.648, 18.741], [-8.846, -6.786, 18.913], [-6.691, -13.799, 18.632], [-13.793, -13.887, 18.172], [-13.256, -6.074, 18.196], [-6.779, -7.926, 21.28], [-11.133, -6.002, 21.272], [-10.059, -9.218, 21.304], [-9.005, -12.567, 21.226], [-7.798, -15.723, 21.356], [-14.207, -7.42, 21.167], [-13.132, -10.67, 21.218], [-12.15, -13.875, 21.262], [-7.839, -10.165, 23.883], [-12.112, -8.318, 23.883], [-11.044, -11.55, 23.883], [-9.976, -14.781, 23.883], [-8.907, -6.933, 23.883], [-6.771, -13.396, 23.883], [-14.249, -12.935, 23.883], [-13.18, -5.087, 23.883], [-6.771, -7.856, 26.36], [-11.044, -6.01, 26.36], [-9.976, -9.241, 26.36], [-8.907, -12.473, 26.36], [-7.839, -15.705, 26.36], [-14.249, -7.395, 26.36], [-13.18, -10.626, 26.36], [-12.112, -13.858, 26.36]]}, "work_of_adhesion_is_capped": "The calculated work to part is larger than the metal's own work of cohesion, so the work of adhesion is the latter. The work to part is the interface's, and a margin of under about 0.1 J/m² doesn't settle which would break first.", "notes_on_the_results": {"warnings": ["The first layer's atoms have moved sideways against one another by 0.5 Å in rms, so that layer has turned or rearranged under the rest of the film, and the results are for that structure. In PET-MAD this placing takes 1.37 J/m² to part, against a median of 1.36 for all 16."]}, "run_times": ["search of a film's placings with PET-MAD (140 atoms): 138 s on 16 vCPUs (AMD EPYC).", "r²SCAN+rVV10 relaxation of a slab, 5 runs (32 to 140 atoms): 49 to 1,385 s each on 16 vCPUs (AMD EPYC, Intel Xeon)."]}